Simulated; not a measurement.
{"formula": "C10H12MnO4P", "space_group": "P-1", "property": "electric field gradients and quadrupole couplings", "method": {"name": "r²SCAN+rVV10", "program": "dft", "known_error": "In our tests on 74 crystals, 83 quadrupole couplings of various elements lay typically 10% from the measured ones, and within 25% four times in five, though small ones can be far off."}, "notes": ["The gradients are for atoms at rest. Vzz is the tensor's principal value of largest size. A coupling is the size of eQVzz/h, for the isotope's tabulated quadrupole moment Q (Stone, IAEA, INDC(NDS)-0833, 2021). A site's number counts its element's sites in the structure's order.", "Our tests had no ²H. Where water or a CH₃, NH₃ or NH₄ group turns, a measured coupling is an average, and can be far smaller.", "The remaining notes are on the crystal's structure and ground state.", "In a crystal of molecules, the gap in r²SCAN+rVV10 was typically 35 to 45% narrower than by G₀W₀ in our tests."], "caution": "Some of these results are doubtful; see the notes after them.", "values": {"sites": {"Mn": {"Vzz_1e21_V_per_m2": -0.99, "asymmetry": 0.88, "Vzz_axis": "towards a neighbouring C", "isotope": "55Mn", "quadrupole_coupling_size_MHz": 7.86, "highest_NQR_line_MHz": 2.12}, "H1": {"Vzz_1e21_V_per_m2": 1.66, "asymmetry": 0.07, "isotope": "2H", "quadrupole_coupling_size_MHz": 0.115, "highest_NQR_line_MHz": 0.088}, "H2": {"Vzz_1e21_V_per_m2": 2.77, "asymmetry": 0.01, "isotope": "2H", "quadrupole_coupling_size_MHz": 0.191, "highest_NQR_line_MHz": 0.144}, "H3": {"Vzz_1e21_V_per_m2": 2.76, "asymmetry": 0.02, "isotope": "2H", "quadrupole_coupling_size_MHz": 0.191, "highest_NQR_line_MHz": 0.144}, "H4": {"Vzz_1e21_V_per_m2": 2.71, "asymmetry": 0.01, "isotope": "2H", "quadrupole_coupling_size_MHz": 0.188, "highest_NQR_line_MHz": 0.141}, "H5": {"Vzz_1e21_V_per_m2": 2.74, "asymmetry": 0.01, "isotope": "2H", "quadrupole_coupling_size_MHz": 0.19, "highest_NQR_line_MHz": 0.143}, "H6": {"Vzz_1e21_V_per_m2": 2.81, "asymmetry": 0.02, "isotope": "2H", "quadrupole_coupling_size_MHz": 0.194, "highest_NQR_line_MHz": 0.147}, "H7": {"Vzz_1e21_V_per_m2": 2.74, "asymmetry": 0.02, "isotope": "2H", "quadrupole_coupling_size_MHz": 0.189, "highest_NQR_line_MHz": 0.143}, "H8": {"Vzz_1e21_V_per_m2": 2.7, "asymmetry": 0.02, "isotope": "2H", "quadrupole_coupling_size_MHz": 0.186, "highest_NQR_line_MHz": 0.141}, "H9": {"Vzz_1e21_V_per_m2": 2.77, "asymmetry": 0.02, "isotope": "2H", "quadrupole_coupling_size_MHz": 0.192, "highest_NQR_line_MHz": 0.145}, "H10": {"Vzz_1e21_V_per_m2": 2.65, "asymmetry": 0.01, "isotope": "2H", "quadrupole_coupling_size_MHz": 0.183, "highest_NQR_line_MHz": 0.138}, "H11": {"Vzz_1e21_V_per_m2": 2.76, "asymmetry": 0.02, "isotope": "2H", "quadrupole_coupling_size_MHz": 0.191, "highest_NQR_line_MHz": 0.144}, "H12": {"Vzz_1e21_V_per_m2": 2.71, "asymmetry": 0.03, "isotope": "2H", "quadrupole_coupling_size_MHz": 0.187, "highest_NQR_line_MHz": 0.142}, "C1": {"Vzz_1e21_V_per_m2": -6.62, "asymmetry": 0.06}, "C2": {"Vzz_1e21_V_per_m2": -6.76, "asymmetry": 0.02}, "C3": {"Vzz_1e21_V_per_m2": -6.82, "asymmetry": 0.01}, "C4": {"Vzz_1e21_V_per_m2": -6.62, "asymmetry": 0.06}, "C5": {"Vzz_1e21_V_per_m2": -0.31, "asymmetry": 0.07}, "C6": {"Vzz_1e21_V_per_m2": 0.52, "asymmetry": 0.99}, "C7": {"Vzz_1e21_V_per_m2": 1.08, "asymmetry": 0.18}, "C8": {"Vzz_1e21_V_per_m2": -0.64, "asymmetry": 0.65}, "C9": {"Vzz_1e21_V_per_m2": 0.74, "asymmetry": 0.7}, "C10": {"Vzz_1e21_V_per_m2": 0.68, "asymmetry": 0.83}, "P": {"Vzz_1e21_V_per_m2": 3.82, "asymmetry": 0.65}, "O1": {"Vzz_1e21_V_per_m2": 0.82, "asymmetry": 0.61, "isotope": "17O", "quadrupole_coupling_size_MHz": 0.508, "highest_NQR_line_MHz": 0.143}, "O2": {"Vzz_1e21_V_per_m2": -1.54, "asymmetry": 0.18, "isotope": "17O", "quadrupole_coupling_size_MHz": 0.956, "highest_NQR_line_MHz": 0.285}, "O3": {"Vzz_1e21_V_per_m2": -1.47, "asymmetry": 0.09, "isotope": "17O", "quadrupole_coupling_size_MHz": 0.913, "highest_NQR_line_MHz": 0.273}, "O4": {"Vzz_1e21_V_per_m2": -0.81, "asymmetry": 0.82, "isotope": "17O", "quadrupole_coupling_size_MHz": 0.498, "highest_NQR_line_MHz": 0.136}}}, "structure": {"cell": {"a": 8.307, "b": 8.361, "c": 9.504, "alpha": 103.31, "beta": 114.25, "gamma": 102.96}, "sites": [["Mn", "2i", 0.084, 0.404, 0.1624], ["H", "2i", 0.1157, 0.7978, 0.2253], ["H", "2i", 0.1003, 0.8265, 0.5768], ["H", "2i", 0.1599, 0.0903, 0.4961], ["H", "2i", 0.2236, 0.1519, 0.707], ["H", "2i", 0.266, 0.8375, 0.5064], ["H", "2i", 0.3065, 0.9943, 0.0749], ["H", "2i", 0.3633, 0.9634, 0.8691], ["H", "2i", 0.3816, 0.0518, 0.2871], ["H", "2i", 0.3804, 0.7699, 0.7643], ["H", "2i", 0.414, 0.7375, 0.0756], ["H", "2i", 0.4685, 0.337, 0.6724], ["H", "2i", 0.491, 0.1509, 0.5621], ["C", "2i", 0.0195, 0.1857, 0.166], ["C", "2i", 0.0839, 0.529, 0.7844], ["C", "2i", 0.2494, 0.3651, 0.0904], ["C", "2i", 0.2557, 0.4945, 0.3794], ["C", "2i", 0.2433, 0.9029, 0.607], ["C", "2i", 0.2603, 0.0906, 0.6151], ["C", "2i", 0.3906, 0.8002, 0.1769], ["C", "2i", 0.39, 0.9035, 0.7694], ["C", "2i", 0.4107, 0.9905, 0.1893], ["C", "2i", 0.4607, 0.2024, 0.6619], ["P", "2i", 0.1439, 0.673, 0.1177], ["O", "2i", 0.0126, 0.9527, 0.827], ["O", "2i", 0.1833, 0.4776, 0.7478], ["O", "2i", 0.3526, 0.3416, 0.044], ["O", "2i", 0.356, 0.549, 0.5199]], "relaxed_in": "r²SCAN+rVV10", "starting_structure": "a measured one from the Crystallography Open Database"}, "ground_state": {"method": "r²SCAN+rVV10", "program": "dft", "energy_above_hull_meV_per_atom": 284, "magnetic_order": "none"}, "notes_on_the_results": {"notes": ["By Löwdin's projections, Mn's d orbitals hold 6.05 electrons, and dxy + dx²−y² − (dxz + dyz)/2 − dz² is +0.12, with z along the axis of Vzz. These counts move charge from anions to cations, so they compare only between sites with like neighbours, and to about 0.03 electron. A positive imbalance makes Vzz more positive, but uneven p orbitals, which aren't counted, often outweigh it.", "Where the asymmetry is near 1, Vzz's sign and axis say little.", "The remaining notes are on the crystal's structure and ground state.", "Its volume ends 9% smaller than in the measured structure from which it began. The calculation leaves out thermal and zero-point expansion."]}, "run_times": {"this_property": ["r²SCAN+rVV10 single point with electric field gradients (56 atoms, 80 k-points): 31 s on 16 vCPUs (AMD EPYC).", "r²SCAN+rVV10 single point (56 atoms, 80 k-points): 45 s on 16 vCPUs (AMD EPYC).", "Together these used 20 vCPU-minutes."]}}